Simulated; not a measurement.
{"formula": "KIn2TiBr6", "space_group": "P-1", "property": "refractive index and optical absorption", "method": {"name": "r²SCAN+U+rVV10 by independent particles, moved to HSE06's gap, without excitons, local fields, phonons or spin–orbit coupling", "program": "dft", "known_error": "We have no test on magnets, and in our tests on 54 other crystals with direct gaps over 1.2 eV, it missed the refractive index measured below the gap by 3% on average."}, "notes": ["In a magnet one shift for all transitions is crude, and those within an ion's own shell, which colour many such crystals, are missing.", "Spin–orbit coupling, which is left out, may change the gap and this spectrum.", "HSE06 can hold up moments and open a false gap in a compound that is really a metal, as many with one d electron or a mixed valence are.", "The onsets share the error of HSE06's gap. In our tests on 44 magnetic insulators of 3d metals, HSE06 missed the measured gap, mostly an edge of absorption, by 0.7 eV on average, and was usually too wide.", "Coordinates of k are in the reciprocal axes of the conventional cell.", "The remaining notes are on the crystal's structure and ground state.", "In our tests on five chlorides and bromides, the gap in r²SCAN with a U was up to 1.5 eV too narrow.", "r²SCAN+U+rVV10 can choose the wrong magnetic order, or give one to a crystal that really has none.", "A U can give moments to a compound with one d electron that really has none, as it does the metal SrVO₃, and VO₂, whose ions really pair.", "With a U, an order of the d orbitals can distort a crystal far more than it really does."], "caution": "Some of these results are doubtful; see the notes after them.", "values": {"refractive_index_at_long_wavelengths": 2.03, "electronic_permittivity": 4.1, "refractive_index_at_589_nm": 2.14, "refractive_index_at_589_nm_by_polarisation": {"at 31° from a": 2.09, "at 7° from c": 2.13, "at 28° from b": 2.18}, "birefringence_at_long_wavelengths": 0.061, "birefringence_at_589_nm": 0.088, "abbe_number": null, "onset_of_direct_absorption_at_1_per_μm_eV": 2.47, "onset_above_band_gap_eV": 0.29, "onset_of_direct_absorption_at_10_per_μm_eV": 3.89, "direct_absorption_at_589_nm_per_μm": 0, "efficiency_of_an_ideal_solar_cell_0.5_μm_thick_by_direct_absorption_percent": 8.6}, "structure": {"cell": {"a": 7.326, "b": 7.343, "c": 7.392, "alpha": 68.54, "beta": 68.27, "gamma": 68.97}, "sites": [["K", "1a", 0, 0, 0], ["In", "2i", 0.2616, 0.2809, 0.2569], ["Ti", "1h", 0.5, 0.5, 0.5], ["Br", "2i", 0.1774, 0.6807, 0.3668], ["Br", "2i", 0.3122, 0.6323, 0.8224], ["Br", "2i", 0.3714, 0.181, 0.6804]], "relaxed_in": "r²SCAN+U+rVV10 (U = 1.4 eV on Ti)", "starting_structure": "a calculated one from the Alexandria database"}, "ground_state": {"method": "r²SCAN+U+rVV10", "program": "dft", "energy_above_hull_meV_per_atom": 38, "magnetic_order": "ferromagnetic", "kind_of_order_is_decided_in_this_method": false}, "notes_on_the_results": {"notes": ["Every transition is moved up by 0.85 eV, which makes the least direct gap 2.43 eV, as in HSE06. The band gap in HSE06 is 2.18 eV, and without phonons nothing is absorbed between the two.", "The transition across r²SCAN+U+rVV10's least direct gap, at the zone-boundary point k = (0.5, 0.5, 0.5), is forbidden or nearly so: its Kane energy 2|p|²/m is under 0.01 eV. The first transition at that point whose mean Kane energy is 1 eV or more lies 1.87 eV higher.", "Some polarisation reaches 1 per μm at 2.44 eV, but from 2.79 to 2.97 eV none does, and only at 3.06 eV do they all. The first polarisation lies at 37° from c and the last at 16° from a, 81° apart. In between, the strongest absorption falls back to 0.18 per μm, at 2.87 eV.", "Up to 9 eV, the mean ε₂, smoothed by 0.1 eV, has peaks of 0.26 at 2.6 eV, 0.93 at 3.2 eV, 1.7 at 4.0 eV and 6.7 at 6.3 eV.", "The mean index rises by 0.1083 from 656 to 486 nm, for an Abbe number of 10.5, which doesn't count, since the crystal absorbs at or near those wavelengths.", "Sunlight (AM1.5G) offers 11.0 mA/cm² above the band gap of 2.18 eV, of which a film 500 nm thick on a mirror, with no reflection at its front, absorbs 5.0 by direct transitions. With only the radiative loss of a perfect absorber with that gap, a film's efficiency would be 8.6%.", "A weaker band lies below the main absorption, and the onset at 1 per μm may be either's.", "The remaining notes are on the crystal's structure and ground state.", "The crystal's relaxation moved far from the starting structure.", "The crystal's relaxation began in space group R3 with 10 atoms in the primitive cell, and didn't keep that symmetry.", "The magnetic order is undecided, since the lowest states are too close to rank with confidence. The spins lie 7.3 Å or more apart and hardly couple, so they would be paramagnetic at all but the lowest temperatures.", "The gap depends on the order: in r²SCAN+U+rVV10 and on the same k-points, another state, with opposed spins and no net moment, has a gap that is 0.30 eV wider."]}, "run_times": {"this_property": ["HSE06 single point with band energies (10 atoms, 3×3×3 k-mesh, bands at 8 k-points, spin-polarised): 92 s on 16 vCPUs (Intel Xeon).", "r²SCAN+U+rVV10 single point with independent-particle optics (10 atoms, 144 k-points, 72-point k-mesh for the optics, 108 bands, k·p interpolation between the k-points, spin-polarised): 2.2 min on 16 vCPUs (Intel Xeon).", "r²SCAN+U+rVV10 single point with independent-particle optics (10 atoms, 144 k-points, 1 k-point for the optics, 26 empty bands, spin-polarised): 3.1 min on 16 vCPUs (Intel Xeon).", "Together these used 1.8 vCPU-hours."]}}